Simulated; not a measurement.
{"formula": "Nd6Pd13Zn4", "space_group": "Im-3m", "property": "electric field gradients and quadrupole couplings", "method": {"name": "r²SCAN", "program": "our DFT code", "known_error": "In our tests on 74 crystals, 83 quadrupole couplings of various elements lay typically 10% from the measured ones, and within 25% four times in five, though small ones can be far off."}, "notes": ["The gradients are for atoms at rest. Vzz is the tensor's principal value of largest size. A coupling is the size of eQVzz/h, for the isotope's tabulated quadrupole moment Q (Stone, IAEA, INDC(NDS)-0833, 2021). A site's number counts its element's sites in the structure's order.", "In our tests on five metals of lanthanides with 4f in the core, each relaxed in both codes, our DFT code's and VASP's gradients at atoms other than the lanthanide and Pt differed by up to a quarter, and small ones and their asymmetries by more.", "Any hyperfine field from the 4f moments of Nd is left out.", "The remaining notes are on the crystal's structure and ground state.", "Nd is calculated as trivalent, with its 4f electrons held in the core, so their moment and levels are left out. Its PAW file is pslibrary's, regenerated with an added f projector that was set by agreement with VASP."], "caution": "Some of these results are doubtful; see the notes after them.", "values": {"sites": {"Nd": {"Vzz_1e21_V_per_m2": null}, "Pd1": {"Vzz_1e21_V_per_m2": 0.0}, "Pd2": {"Vzz_1e21_V_per_m2": 12.5, "asymmetry": 0.68, "isotope": "105Pd", "quadrupole_coupling_size_MHz": 200, "highest_NQR_line_MHz": 55.8}, "Zn": {"Vzz_1e21_V_per_m2": 7.78, "asymmetry": 0.0, "Vzz_axis": "along ⟨111⟩", "isotope": "67Zn", "quadrupole_coupling_size_MHz": 23.0, "highest_NQR_line_MHz": 6.89}}}, "structure": {"cell": {"a": 9.61}, "sites": [["Nd", "12e", 0.3027, 0, 0], ["Pd", "2a", 0, 0, 0], ["Pd", "24h", 0, 0.3295, 0.3295], ["Zn", "8c", 0.25, 0.25, 0.25]], "relaxed_in": "r²SCAN", "starting_structure": "a calculated one from the Materials Project"}, "ground_state": {"method": "r²SCAN", "program": "our DFT code", "energy_above_hull_meV_per_atom": 0, "magnetic_order_without_4f_moments": "none"}, "notes_on_the_results": {"notes": ["In 10²¹ V/m², Vzz comes out as +5.88 (asymmetry 0.00) at Nd. That isn't given as a value, since the 4f electrons are frozen as a round shell, which leaves out their own gradient.", "Among the atoms of Zn, Vzz lies along 4 different directions.", "The gradient at Pd2 is what is left of large parts that cancel. In our repeats of gradients over 0.3 × 10²¹ V/m² that passed our other checks, our DFT code's and VASP's sizes differed by over a quarter at 3 of 36 sites of Pd and 12 of 55 of Pt.", "At Pd2, a coarser mesh of k-points may change the gradient by up to a quarter, or by 0.04 × 10²¹ V/m² where it is small."]}, "run_times": {"this_property": ["Our DFT code, r²SCAN single point with electric field gradients (23 atoms, 8×8×8 k-mesh): 27 s on 16 vCPUs (AMD EPYC).", "Our DFT code, r²SCAN single point with electric field gradients (23 atoms, 6×6×6 k-mesh): 44 s on 4 vCPUs (AMD EPYC).", "Together these used 10 vCPU-minutes."]}}